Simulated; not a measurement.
{"formula": "Ca2Ge3O8", "space_group": "C2/m", "property": "phonon spectrum", "method": {"name": "harmonic phonons by finite displacements in r²SCAN", "program": "The DFT code for the forces and phonopy 4.13 for the interpolation, with our own scripts for the force constants and sums", "known_error": "In our tests of r²SCAN on insulators without moments, the highest optical frequency at Γ, without any longitudinal shift, was typically 1.3% from the measured one (91 crystals) and the entropy at 298 K 1.2% (62), with nine in ten within about 6 and 4%, but one soft polar mode was 30% too low."}, "notes": ["The force constants are from frozen waves at 9 distinct wavevectors, on a superlattice that is at least 11 Å across.", "The LO–TO splitting is from Born charges and ε∞ found by perturbation theory with r²SCAN.", "The optical frequencies at Γ are without the shift of the longitudinal modes.", "The sums over the modes are given whether or not the crystal survives to each temperature, and leave out anharmonicity and thermal expansion.", "An instability between the calculated wavevectors could be missed, as could a weak one to a uniform strain.", "The Debye temperature is that of a Debye spectrum with the same mean frequency, and can lie far from the usual one, which rests on the sound waves.", "The dispersion's lines are in the reciprocal axes of the conventional cell, and run from Γ up to the wave that doubles the primitive cell. A point with * is interpolated, which is least sure for the lowest branches, and can make a real mode imaginary. At ζ = 0 the longitudinal modes have their shift for that direction.", "Wavevectors q are in the reciprocal axes of the conventional cell.", "The remaining notes are on the crystal's structure and ground state.", "The gap in r²SCAN is typically 20 to 30% too narrow, by our tests."], "structure": {"cell": {"a": 11.143, "b": 5.88, "c": 4.92, "beta": 110.17}, "sites": [["Ca", "4i", 0.2771, 0, 0.8354], ["Ge", "2a", 0, 0, 0], ["Ge", "4h", 0, 0.2642, 0.5], ["O", "4i", 0.0972, 0, 0.4031], ["O", "4i", 0.3948, 0, 0.5387], ["O", "8j", 0.0983, 0.2205, 0.8899]], "relaxed_in": "r²SCAN", "starting_structure": "a calculated one from the Open Quantum Materials Database"}, "values": {"has_imaginary_modes": false, "highest_frequency_cm-1": 748, "optical_frequencies_at_gamma_cm-1": [131, 171, 182, 191, 221, 225, 234, 237, 261, 262, 282, 322, 337, 353, 354, 361, 379, 387, 396, 418, 429, 462, 464, 499, 539, 554, 556, 591, 594, 610, 617, 620, 624, 708, 709, 710], "highest_longitudinal_frequency_at_gamma_cm-1": 748, "frequencies_at_zone_boundary_cm-1": {"q = (1, 0, 0)": [69, 83, 128, 156, 172, 173, 186, 198, 203, 235, 237, 268, 272, 292, 324, 327, 356, 357, 363, 379, 386, 397, 416, 419, 454, 463, 503, 539, 543, 588, 600, 609, 610, 624, 630, 693, 711, 723, 739], "q = (1/2, 1/2, 1/2)": [99, 125, 144, 149, 184, 184, 193, 205, 212, 245, 256, 260, 272, 275, 309, 323, 329, 346, 351, 356, 379, 387, 439, 474, 482, 497, 507, 545, 567, 569, 586, 600, 628, 632, 643, 681, 684, 710, 728], "q = (1/2, 1/2, 0)": [101, 111, 113, 147, 179, 189, 191, 208, 216, 241, 244, 248, 269, 279, 286, 324, 349, 361, 377, 383, 395, 400, 417, 433, 492, 497, 532, 555, 566, 575, 585, 595, 601, 641, 653, 676, 702, 709, 718], "q = (1, 0, 1/2)": [116, 116, 128, 144, 163, 169, 169, 202, 211, 237, 237, 282, 283, 288, 289, 301, 302, 350, 370, 390, 390, 417, 426, 430, 476, 478, 524, 553, 568, 575, 590, 593, 616, 618, 640, 669, 689, 726, 735], "q = (0, 0, 1/2)": [122, 126, 135, 141, 149, 186, 191, 202, 219, 247, 250, 261, 278, 282, 282, 309, 312, 345, 359, 389, 395, 405, 415, 429, 474, 480, 500, 575, 577, 579, 593, 610, 611, 638, 658, 658, 690, 716, 727]}, "dispersion_cm-1": {"(ζ, 0, 0)": {"ζ = 0": [0, 0, 0, 131, 171, 182, 191, 221, 225, 234, 237, 261, 283, 315, 322, 353, 354, 356, 361, 379, 388, 399, 418, 429, 462, 464, 499, 539, 556, 561, 591, 610, 617, 620, 624, 695, 709, 710, 747], "ζ = 1/2*": [43, 55, 106, 131, 173, 179, 190, 201, 216, 233, 235, 268, 279, 307, 316, 348, 355, 359, 359, 379, 387, 398, 417, 424, 457, 462, 501, 539, 547, 579, 594, 609, 617, 621, 627, 694, 710, 715, 745], "ζ = 1": [69, 83, 128, 156, 172, 173, 186, 198, 203, 235, 237, 268, 272, 292, 324, 327, 356, 357, 363, 379, 386, 397, 416, 419, 454, 463, 503, 539, 543, 588, 600, 609, 610, 624, 630, 693, 711, 723, 739]}, "(0, ζ, 0)": {"ζ = 0": [0, 0, 0, 131, 174, 182, 191, 221, 225, 234, 257, 261, 262, 283, 322, 337, 353, 354, 361, 387, 396, 418, 429, 462, 464, 487, 539, 554, 556, 563, 594, 611, 617, 618, 620, 699, 708, 709, 710], "ζ = 1/2*": [87, 114, 131, 148, 160, 190, 195, 202, 222, 235, 244, 258, 270, 279, 285, 323, 348, 363, 377, 382, 397, 398, 418, 433, 493, 498, 536, 550, 566, 581, 583, 597, 600, 631, 667, 669, 703, 708, 719], "ζ = 1": [69, 83, 128, 156, 172, 173, 186, 198, 203, 235, 237, 268, 272, 292, 324, 327, 356, 357, 363, 379, 386, 397, 416, 419, 454, 463, 503, 539, 543, 588, 600, 609, 610, 624, 630, 693, 711, 723, 739]}, "(0, 0, ζ)": {"ζ = 0": [0, 0, 0, 131, 171, 182, 194, 224, 225, 234, 237, 261, 265, 283, 322, 353, 354, 358, 361, 379, 391, 413, 418, 462, 464, 466, 499, 539, 556, 591, 592, 605, 617, 620, 624, 708, 709, 710, 736], "ζ = 1/4": [72, 74, 128, 134, 161, 177, 198, 203, 224, 230, 244, 260, 268, 295, 306, 324, 325, 349, 377, 379, 397, 410, 416, 457, 467, 477, 483, 561, 572, 584, 589, 606, 607, 630, 635, 690, 706, 712, 730], "ζ = 1/2": [122, 126, 135, 141, 149, 186, 191, 202, 219, 247, 250, 261, 278, 282, 282, 309, 312, 345, 359, 389, 395, 405, 415, 429, 474, 480, 500, 575, 577, 579, 593, 610, 611, 638, 658, 658, 690, 716, 727]}}, "density_of_states": {"bin_width_cm-1": 40, "percent_of_modes": [0, 1, 3, 6, 7, 8, 8, 6, 7, 8, 5, 5, 5, 3, 8, 8, 3, 6, 3]}, "mean_frequency_cm-1": 398, "mean_frequency_by_element_cm-1": {"Ca": 241, "Ge": 278, "O": 481}, "debye_temperature_of_the_mean_frequency_K": 763, "widest_gap_cm-1": 0, "zero_point_energy_meV_per_atom": 73.9, "vibrational_free_energy_meV_per_atom": {"50 K": 74, "100 K": 73, "200 K": 66, "298 K": 53, "600 K": -22, "1000 K": -176}, "vibrational_entropy_J_per_K_mol_atoms": {"50 K": 0.6, "100 K": 3.1, "200 K": 9.7, "298 K": 16.1, "600 K": 30.7, "1000 K": 42.8}, "isochoric_heat_capacity_J_per_K_mol_atoms": {"50 K": 1.6, "100 K": 6.0, "200 K": 13.7, "298 K": 18.2, "600 K": 22.8, "1000 K": 24.1}, "isochoric_specific_heat_at_298_K_J_per_g_K": 0.554, "mean_on_site_force_constant_N_per_m": {"Ca": 155, "Ge": 436, "O": 245}, "rms_displacement_along_one_axis_at_298_K_Å": {"Ca": 0.073, "Ge": 0.061, "O": 0.074}, "rms_displacement_along_one_axis_at_0_K_Å": {"Ca": 0.045, "Ge": 0.034, "O": 0.052}, "rms_displacement_by_axis_at_298_K_Å": {"Ca": {"a": 0.069, "b": 0.073, "c": 0.077}, "Ge": {"a": 0.067, "b": 0.06, "c": 0.058}, "O": {"a": 0.073, "b": 0.076, "c": 0.072}}}, "ground_state": {"method": "r²SCAN", "program": "dft", "energy_above_hull_meV_per_atom": 18, "magnetic_order": "none"}, "notes_on_the_results": {"notes": ["The zone's boundary is listed only where a wave doubles the cell. The softest mode there has 67% of its kinetic energy on Ge and 31% on O, and moves the atoms mostly along b.", "The spectrum has no gap wider than 6 cm⁻¹."]}, "run_times": {"this_property": ["r²SCAN single point, 106 runs: from 12 s (13 atoms, 64 k-points) to 62 s (26 atoms, 32 k-points) on 4 vCPUs, summing to 47 min.", "r²SCAN single point, 44 runs (52 atoms, 16 k-points): 13 to 24 s each on 16 vCPUs (AMD EPYC), summing to 14 min.", "r²SCAN DFPT permittivity and Born charges with their ground state (13 atoms, 60 k-points, further k-points of its own for the field's response): 11 s on 16 vCPUs (AMD EPYC).", "phonopy, phonon spectrum and thermal properties from given force constants (13 atoms): 7 s on 4 vCPUs (AMD EPYC).", "phonopy, phonon density of states from given force constants (13 atoms): 4 s on 4 vCPUs (AMD EPYC).", "phonopy, phonon dispersion from given force constants (13 atoms): 2 s on 4 vCPUs (AMD EPYC).", "Together these used 6.8 vCPU-hours."]}}